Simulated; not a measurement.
{"formula": "BaNdAuSe2S", "space_group": "Cmcm", "property": "relaxed structure and formation energy", "method": {"name": "r²SCAN+rVV10", "program": "our DFT code"}, "notes": ["A learned potential took the relaxation's first steps, and DFT finished it. No distortion of lower symmetry was looked for, except any that an order of spins or orbitals brings, so the crystal may be unstable against one.", "The values with spin–orbit coupling rest on a further run, with no atom moved. All the others leave it out.", "The hull is built from a list of measured and predicted phases of these elements, in the same method. Most of those were relaxed by a learned potential and then loosely by DFT, which in a few left the potential's cell as it was.", "Our list of phases has no other structure of this formula, so none was compared.", "Nd is calculated as trivalent, with its 4f electrons held in the core, so their moment and levels are left out. Its PAW file is pslibrary's, regenerated with an added f projector that was set by agreement with VASP.", "Holding 4f in the core leaves false steps in formation energy from one lanthanide to the next. The energy above the hull mostly cancels these steps. A frozen 4f shell overstates the lanthanides' contraction. In our r²SCAN tests against measured cells, insulators' volumes were typically 2% too large with Pr or Nd and 1 to 2% too small with Dy to Tm, against 0.5% too large with Y, La or Lu.", "The gap in r²SCAN+rVV10 is typically 20 to 30% too narrow, by our tests.", "Its values with spin–orbit coupling are our DFT code's without it, plus the changes that VASP finds in r²SCAN, since our DFT code can't add it with our PAW files that hold 4f electrons in the core."], "structure": {"cell": {"a": 4.242, "b": 14.008, "c": 10.633}, "sites": [["Ba", "4c", 0, 0.2593, 0.25], ["Nd", "4a", 0, 0, 0], ["Au", "4c", 0, 0.5303, 0.25], ["Se", "8f", 0, 0.3558, 0.5558], ["S", "4c", 0, 0.9244, 0.25]], "relaxed_in": "r²SCAN+rVV10", "before_relaxation": {"source": "a calculated one from the Open Quantum Materials Database", "space_group": "Cmcm", "cell": {"a": 4.278, "b": 14.221, "c": 10.752}, "sites": [["Ba", "4c", 0, 0.2594, 0.25], ["Nd", "4a", 0, 0, 0], ["Au", "4c", 0, 0.5307, 0.25], ["Se", "8f", 0, 0.3571, 0.5557], ["S", "4c", 0, 0.9251, 0.25]]}}, "values": {"formation_energy_eV_per_atom": -1.799, "energy_above_hull_meV_per_atom": 3, "band_gap_eV": 1.43, "gap_is_direct": false, "least_direct_gap_eV": 1.66, "density_g_per_cm3": 7.03, "volume_Å3_per_atom": 26.33, "magnetic_order_without_4f_moments": "none", "formation_energy_with_spin_orbit_eV_per_atom": -1.792, "band_gap_with_spin_orbit_eV": 1.4, "least_direct_gap_with_spin_orbit_eV": 1.62, "dimensions_of_bonding": 3, "is_polar": false, "nearest_neighbours_Å": {"Au–S": 2.59, "Au–Se": 2.61, "Nd–S": 2.86, "Ba–S": 3.14}, "neighbours": {"Ba": "2 S at 3.14 Å and 6 Se (4 at 3.37 and 2 at 3.52 Å)", "Nd": "2 S at 2.86 Å, 4 Se at 2.99 Å and 4 Au at 3.43 Å [NdS₂Se₄ octahedron, angles 86 to 94°]", "Au": "2 S at 2.59 Å, 2 Se at 2.61 Å and 4 Nd at 3.43 Å [AuS₂Se₂ tetrahedron]", "Se": "1 Au at 2.61 Å, 2 Nd at 2.99 Å and 3 Ba (2 at 3.37 and 1 at 3.52 Å)", "S": "2 Au at 2.59 Å (110° apart), 2 Nd at 2.86 Å and 2 Ba at 3.14 Å"}, "shortest_distances_of_other_pairs_Å": {"Ba–Au": 3.8}, "lowest_mixture_of_other_formulas": [{"formula": "BaNdAuSe3", "space_group": "Cmcm", "share_of_atoms": 0.5, "formation_energy_eV_per_atom": -1.761, "structure_is_by_analogy": true}, {"formula": "BaNd2S4", "space_group": "Pnma", "share_of_atoms": 0.292, "formation_energy_eV_per_atom": -2.452, "structure_is_from": "the Materials Project"}, {"formula": "AuSe", "space_group": "C2/m", "share_of_atoms": 0.083, "formation_energy_eV_per_atom": -0.088, "structure_is_from": "the Materials Project"}, {"formula": "BaSe", "space_group": "Fm-3m", "share_of_atoms": 0.083, "formation_energy_eV_per_atom": -2.395, "structure_is_from": "the Materials Project"}, {"formula": "Au", "share_of_atoms": 0.042}], "energy_above_that_mixture_meV_per_atom": 3}, "notes_on_the_results": {"notes": ["Through its 6 Se and 2 S, Ba shares faces with 2 Ba, edges with 4 Ba, 6 Nd and 3 Au, and corners with 4 Nd and 4 Au. Through its 4 Se and 2 S, Nd shares edges with 6 Ba, 2 Nd and 4 Au, and corners with 4 Ba and 2 Nd (Nd–S–Nd 137°). Through its 2 Se and 2 S, Au shares edges with 3 Ba and 4 Nd, and corners with 4 Ba and 2 Au (Au–S–Au 110°).", "The formation energy is relative to bcc Ba, double hcp Nd, fcc Au, trigonal Se and orthorhombic S₈.", "No moments survive from a start with parallel spins.", "The band gap is indirect, from Γ to the zone-boundary point k = (0, 1, 0). The least direct gap lies at Γ. Here k is in the reciprocal axes of the conventional cell.", "In VASP's r²SCAN, the gap with spin–orbit coupling is 1.44 eV, against 1.47 eV without it."], "on_the_method": {"known_error": "On compounds with a large volume per atom in our tests, it missed measured formation enthalpies by 0.06 eV per atom and volumes by 1.7% on average. Its competing phases and elements may have used any of our builds. Put on one zero, their energies agreed within 0.13 meV per atom in nine of ten, but about one magnetic run in fifty ended in another state."}}, "run_times": {"relaxation_and_ground_state": ["The learned potential PET-OMat, first guess at the structure, which DFT may not use (12 atoms): 8 s on 4 vCPUs (Intel Xeon).", "Our DFT code, r²SCAN+rVV10 single point, 2 runs (12 atoms): 42 s (144 k-points) and 43 s (48 k-points, spin-polarised) on 4 vCPUs (Intel Xeon).", "Our DFT code, r²SCAN+rVV10 relaxation (12 atoms, 48 k-points, 5 steps): 16 s on 16 vCPUs (Intel Xeon).", "Our DFT code, r²SCAN+rVV10 single point with band energies (12 atoms, 48 k-points, bands at 52 k-points): 17 s on 16 vCPUs (Intel Xeon).", "Our DFT code, r²SCAN+rVV10 single point with band energies (12 atoms, 48 k-points, bands at 8 k-points): 20 s on 4 vCPUs (Intel Xeon)."]}}